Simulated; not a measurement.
{"formula": "SnTaV2O8", "space_group": "Cmmm", "property": "lattice thermal conductivity", "of": {"temperature_K": 300}, "method": {"name": "harmonic phonons by finite displacements in r²SCAN+U", "program": "Our DFT code for the forces and phonopy 4.13 for the interpolation, with our own scripts for the force constants and sums", "known_error": "In our tests of r²SCAN, 11 of 136 crystals with a measured structure had an imaginary mode, and in 7 crystals whose lowest mode was at 20i to 73i cm⁻¹, VASP's lay within 9 cm⁻¹ of it."}, "notes": ["The electrons are smeared by 0.15 eV, which weakens any anomaly that comes from the Fermi surface.", "r²SCAN can invent an imaginary mode in a magnetic metal: in our test it gave a stable ferromagnet (hcp Co) a large one, in two programs.", "The k-points can move a metal's low modes far: in our tests a denser mesh raised one by half in one metal, and made a large imaginary one real in another.", "The spectrum is that of this magnetic state, and weak moments that the real metal lacks could hide an instability.", "The values leave out spin–orbit coupling.", "The remaining notes are on the crystal's structure and ground state.", "r²SCAN+U can choose the wrong magnetic order, or give one to a crystal that really has none."], "caution": "Some of these results are doubtful; see the notes after them.", "values": {"conductivity_W_per_m_K": null}, "structure": {"cell": {"a": 6.481, "b": 6.553, "c": 6.221}, "sites": [["Sn", "2a", 0, 0, 0], ["Ta", "2d", 0, 0, 0.5], ["V", "4l", 0, 0.5, 0.2495], ["O", "4g", 0.3128, 0, 0], ["O", "4h", 0.3048, 0, 0.5], ["O", "8n", 0, 0.2011, 0.2598]], "relaxed_in": "r²SCAN+U (U = 1 eV on V)", "starting_structure": "a calculated one from the Alexandria database"}, "ground_state": {"method": "r²SCAN+U", "program": "our DFT code", "energy_above_hull_meV_per_atom": 49, "magnetic_order": "ferromagnetic"}, "notes_on_the_results": {"notes": ["No conductivity was calculated, since the Boltzmann equation needs every phonon to be real.", "The imaginary modes weren't calculated again with more k-points, although too few can make one where the bands are steep.", "There are imaginary modes at 4 of the 6 wavevectors that were calculated. The lowest calculated mode is 382i cm⁻¹ at Γ. It has 95% of its kinetic energy on O, and moves the atoms mostly along c. O moves furthest. So the crystal, as calculated, would distort at 0 K. But the noise in the force constants is put at 0.47 eV/Å², far above the usual. With a Hubbard U that can mean that the slightest shifts rearrange the electrons, so that the forces aren't proportional to them. The size of that frequency then means little.", "With a Hubbard U, so large an imaginary mode, beside unusually noisy force constants, may mean that the electrons' calculated state is itself unstable, or nearly so, to an order of charges or orbitals that its cell or symmetry leaves out. It then doesn't show that the real crystal distorts. So none of its frequencies counts as a value.", "The remaining notes are on the crystal's structure and ground state.", "The crystal comes out as a metal with its U, which suits insulators: a U favours moments, and an order of charges or orbitals that would open a gap can be missed."]}, "run_times": {"this_property": ["Our DFT code, r²SCAN+U single point, 55 runs (spin-polarised): from 17 s (12 atoms, 512 k-points) to 7.2 min (24 atoms, 256 k-points) on 16 vCPUs, summing to 3.0 h.", "phonopy, phonon spectrum and thermal properties from given force constants (12 atoms): 2 s on 4 vCPUs (AMD EPYC).", "phonopy, phonon density of states from given force constants (12 atoms): 2 s on 4 vCPUs (AMD EPYC).", "Together these used 48 vCPU-hours."]}}